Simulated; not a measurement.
{"property": "XPS core-level shifts at a defect", "host": "quartz-type GeO₂", "formula": "GeO2", "space_group": "P3_121", "defect": "a vacancy of O", "symbol": "v_O(+2)", "charge": 2, "series": ["Core-level shifts of the host's atoms around native defects in quartz-type GeO₂"], "method": "Every value is calculated by DFT, and not measured, in the plane-wave PAW program VASP 6.6.1. The cell has 126 sites, on a lattice from r²SCAN in our DFT code, with one mean-value k-point, a cutoff of 410 eV, a finer grid for the density than usual and the PAW files Ge_d_GW and O. The start is the lowest state of this charge in an earlier search of many sites, shapes and spins, in r²SCAN and HSE06. Its relaxation is in the meta-GGA r²SCAN, as a closed shell. That state's bonds, charges and core levels are used to choose at most three atoms, within 5.5 Å of the defect. On that structure, r²SCAN, the screened hybrid HSE06 and the GGA PBEsol give each one's binding energy as the difference of two total energies (ΔSCF), without and with a whole core hole. Its electron leaves the cell, the valence electrons relax, and the atoms and the other core electrons are held. The hole has no spin, and there is no spin–orbit coupling. Such an energy holds a constant of the PAW file, so only its shift is given, from a reference in the same supercell. Our own code aligns each cell with the perfect one by its far atoms' core levels, and takes out the potential of a charged defect's images, as Kumagai and Oba's point charges (Phys. Rev. B 89, 195205) in the crystal's calculated static permittivity. Bader charges are from critic2, with the smooth valence density summed in the whole density's basins, so they can differ from all-electron ones. The warm-ups start from neutral atoms' density, which in a charged cell draws a harmless warning from VASP's mixer (BRMIX).", "definitions": "A positive shift is to a higher binding energy. It's that between two peaks of one sample, with one Fermi level, in the limit of few defects. A defect that moves the Fermi level also moves all the peaks together, which isn't counted. A charged defect's own potential is counted, with no screening by free carriers or by a nearby defect of the other sign. The initial-state part is from the Kohn–Sham core level in the ground state, and the screening part is the rest, which is negative where the electrons screen the hole better than at the reference. The final state is the one that an SCF with a closed shell reached, and there are no satellites, widths or intensities. Few atoms lie beside a dilute defect, so a shift doesn't show that its peak could be seen. A small v is a vacancy.", "lab_check": "This method missed its lab check, whose mark was a mean miss of 25%. On 36 shifts of a host's atom with one or two known bonds changed, r²SCAN's mean miss was 0.63 eV, or 56% of the measured shifts' mean size (59% in HSE06 and 52% in PBEsol). Of the 34 that were measured at 0.3 eV or more, it gave 33 the right sign and 1 almost no shift, but it gave the smaller shift of Si–H in silicon the wrong sign. All are lines of O, C, Si, Ge or As, so no metal's line was checked, and none was measured at a lone defect in a bulk crystal. They are of the same bond at a surface, at an interface or in a film, where its strain, screening and charge differ. Our shift was too large in 13 of the 14 where our defect was charged (mostly O–H), and too small in 15 of the 22 where it was neutral. On 6 shifts between two forms of a guest, mostly in heavily doped or implanted samples, r²SCAN's mean miss was 2.55 eV (89%), with every sign right. Most of that miss is from two shifts in SiO₂ between forms of opposite charge, which it made about 2.5 times too large.", "known_error": "In our tests in r²SCAN, a cell about twice as large moved 35 shifts at 16 charged defects by a mean 0.02 eV (1.5% of their mean size) and at most 0.08, and 12 shifts at 6 neutral ones by a mean 0.04 eV (6%) and at most 0.15, at a deep defect in silicon. A cutoff of 600 eV with harder PAW files for the light elements moved 20 shifts by a mean 0.01 eV (0.7%). Like atoms' core levels in the perfect cells differ by up to 0.04 eV, and mostly by under 0.01, so a shift of under 0.1 eV means little. Searching 61 defects again, with three times the random moves, found a lower state at 7 of their 183 stable charges (4%).", "lines": [{"line": "O 1s", "atom": "O9", "which": "the O whose bonds the defect changes most, or one of several such, which is on or near a site of its own, 1.9 Å from the nearest part of the defect", "neighbours_in_r²SCAN": "3 Ge at 1.87 to 1.93 Å", "Bader_charge_in_r²SCAN_e": -1.28, "against": "the line of O in the perfect crystal", "shift_eV": {"r²SCAN": 2.47, "HSE06": 2.53, "PBEsol": 2.37}, "agreement_between_methods": "The three methods agree on the sign. They span 0.16 eV, or 7% of their mean size.", "parts_in_r²SCAN_eV": {"initial_state": 2.79, "screening": -0.32}, "alignment_and_images_included_in_r²SCAN_eV": 0.84, "reference_sites_in_r²SCAN": [{"neighbours": "2 Ge at 1.75 to 1.76 Å", "Bader_charge_e": -1.26}]}, {"line": "Ge 2p", "atom": "Ge1", "which": "of the Ge at and around the defect, the one with the largest initial-state shift, which is part of the defect itself, on no site of Ge's own or sharing one", "neighbours_in_r²SCAN": "4 O at 1.72 to 2.01 Å", "Bader_charge_in_r²SCAN_e": 2.46, "against": "the line of Ge in the perfect crystal", "shift_eV": {"r²SCAN": 1.78, "HSE06": 1.86, "PBEsol": 1.7}, "agreement_between_methods": "The three methods agree on the sign. They span 0.16 eV, or 9% of their mean size.", "parts_in_r²SCAN_eV": {"initial_state": 1.88, "screening": -0.1}, "alignment_and_images_included_in_r²SCAN_eV": 0.92, "reference_sites_in_r²SCAN": [{"neighbours": "4 O at 1.75 to 1.76 Å", "Bader_charge_e": 2.52}]}], "structure_in_r²SCAN": {"shape": "One Ge lies between the sites, with 4 O at 1.72 to 2.01 Å. One Ge lies between the sites, with 4 O at 1.72 to 1.93 Å. A 4-fold site of Ge is empty, 1.20 Å from the Ge and 4.44 Å from the Ge. A 2-fold site of O is empty, 2.94 Å from the Ge and 3.03 Å from the Ge. A 4-fold site of Ge is empty, 4.24 Å from the Ge and 1.30 Å from the Ge. Those two atoms are 5.48 Å apart.", "largest_force_eV_per_Å": 0.02, "triplet_above_the_closed_shell_at_this_structure_and_k_point_eV": 4.22, "nearest_and_most_shifted_atoms": {"columns": "atom, x, y and z (Å from the defect's middle), Bader charge (e), and initial-state shift (eV; Ge 2p and O 1s) from its own site in the perfect crystal, or for one of the defect's own atoms from its reference", "rows": ["Ge1 -2.428 -0.029 -1.233 +2.46 +1.88", "Ge2 2.092 0.546 1.806 +2.48 +1.67", "O3 3.046 0.662 0.383 -1.27 +1.19", "O4 -1.795 1.018 -2.444 -1.26 +1.29", "O5 0.893 1.785 1.711 -1.23 +1.27", "O6 1.332 -0.930 2.301 -1.23 +1.36", "O7 -2.050 -1.693 -1.568 -1.21 +1.26", "O8 -2.084 0.473 0.418 -1.18 +1.53", "O9 3.461 0.806 3.143 -1.28 +2.79", "O10 -4.312 -0.179 -0.548 -1.27 +2.40", "O11 -3.901 -0.803 -3.327 -1.28 +1.23", "Ge12 -3.679 0.297 1.163 +2.47 +1.56", "Ge13 -2.969 -2.275 -2.976 +2.50 +1.03", "O14 1.017 -0.847 -3.287 -1.25 +0.81", "O15 2.998 -1.706 -1.361 -1.25 +0.89", "Ge16 2.249 -2.356 2.798 +2.52 +1.02", "Ge17 4.668 2.178 2.731 +2.50 +1.45", "Ge18 3.690 -0.279 4.686 +2.50 +1.47"]}, "primitive_cell_Å": ["4.9873 0.0000 0.0000", "-2.4936 4.3191 0.0000", "0.0000 0.0000 5.6746"], "supercell_matrix": [[0, 1, -2], [2, -1, 0], [-3, -2, 0]], "nearest_image_Å": 12.4}, "run_times": ["r²SCAN relaxation in VASP, with core levels and a triplet's single point (125 atoms): 1,894 s on 16 vCPUs (AMD EPYC).", "r²SCAN relaxation of the perfect cell in VASP, with core levels (126 atoms): 855 s on 16 vCPUs (AMD EPYC).", "r²SCAN single point in VASP, and its Bader charges in critic2, 2 runs (125 to 126 atoms): 363 to 512 s each on 16 vCPUs (AMD EPYC).", "r²SCAN single points without a core hole and with each, in VASP, from a semilocal warm-up, 3 runs (125 to 126 atoms): 599 to 779 s each on 16 vCPUs (AMD EPYC).", "HSE06 single point without a core hole, in VASP, from a semilocal warm-up, 2 runs (125 to 126 atoms): 1,327 to 1,407 s each on 16 vCPUs (AMD EPYC).", "HSE06 single point with a core hole, in VASP, from a semilocal warm-up, 4 runs (125 to 126 atoms): 947 to 1,567 s each on 16 vCPUs (AMD EPYC).", "PBEsol single points without a core hole and with each, in VASP, from a semilocal warm-up, 3 runs (125 to 126 atoms): 282 to 406 s each on 16 vCPUs (AMD EPYC, Intel Xeon).", "PBEsol single point without a core hole, in VASP, from a semilocal warm-up (126 atoms): 123 s on 16 vCPUs (AMD EPYC)."]}